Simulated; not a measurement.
{"material": "amorphous SiO₂/largely crystalline HfO₂ with an oxide layer of 75% Al and 25% La", "family": "dipole layers between amorphous silica and largely crystalline hafnia", "design": {"dopant": "Al", "codopant": "La", "share": 25}, "added_cations_1e14_per_cm2": {"Al": 5.44, "La": 1.81}, "method": "Learned potentials made this structure. NEP89 quenched the two films, and PET-MAD relaxed them, and then, with every mass set to 25 u, melted the middle of the stack at 5000 K, held it at 3200 K for 4.5 ps, cooled it to 1400 K in 9 ps and then to 100 K, and relaxed it. r²SCAN at 500 eV (PAW, Γ point, dipole correction) then relaxed it for up to 12 steps, towards 0.12 eV/Å. Atoms tagged 0 stayed where the potentials put them, and those tagged 2 moved as one body. The undoped stacks' and crystalline oxides' values were calculated beforehand in the DFT code, with the same PAW files. A threshold shift is the vacuum step of a blank, which is the same stack with a layer of HfO₂, less this stack's.", "check_against_measurements": "This method missed its check: for six elements, differences between mean shifts were 0.32 V off, where 0.25 was allowed and predicting no change gives 0.44. That supports a large change's direction, and not its size. The other quantities are unchecked. Measured with Al alone, in other stacks: +40 mV for each 10¹⁴/cm² (Suarez-Segovia et al., IEEE Electron Device Letters), and +0.12 V for 0.56 nm of its oxide (Zheng et al., IEEE Transactions on Electron Devices, 2022).", "limits": "There is no silicon channel, gate metal or fixed charge, and the layer was put at the interface by hand. The potentials have no explicit long-range electrostatics. PET-MAD's energies favour large dipoles more than r²SCAN's do, so it probably exaggerates differences between layers. The slab's free faces can set its gap. The melt's height is fixed by an assumed volume for each oxide, which the added thickness mostly repeats.", "note": "This is one small glass. Its step scatters from glass to glass by 0.6 to 1.2 V, depending on the layer, so only the mean of many is a prediction. A state's shares are as the DFT code divides it among the atoms, and another division would give other shares.", "zero_of_the_shifts": "The blank only adds HfO₂ to HfO₂, which should shift nothing, yet its vacuum step lies 0.26 ± 0.05 V from that of the stack with no layer, for an unknown cause. So the zero of these shifts is unsure by about that much, and those from the blank were mostly more negative than the measured ones. This layer's mean shift is negative from the blank and positive from the stack with no layer, so the calculation doesn't show which way it moves a threshold.", "threshold_shift_of_all_cells_V": {"mean": -0.22, "standard_error": 0.081, "cells": 126, "mean_from_the_stack_with_no_layer": 0.052}, "r2SCAN": {"vacuum_step_hafnia_less_silica_eV": -1.312, "slab_gap_eV": 4.312, "highest_filled_state_shares": {"O": 0.95, "Si": 0.0, "Hf": 0.02, "Al": 0.03, "La": 0.0}, "lowest_empty_state_shares": {"O": 0.41, "Si": 0.0, "Hf": 0.57, "Al": 0.01, "La": 0.0}, "threshold_shift_V": 0.396, "largest_force_left_eV_per_angstrom": 0.111, "dopants": {"Al": {"effective_coordination_number": 3.83, "oxygen_bond_angstrom": 1.767, "share_of_its_oxygens_on_Si": 0.4, "share_of_its_oxygens_on_Hf": 0.55}, "La": {"effective_coordination_number": 4.57, "oxygen_bond_angstrom": 2.41, "share_of_its_oxygens_on_Si": 0.58, "share_of_its_oxygens_on_Hf": 0.5}}, "Si_O_Si_bridges": 41, "oxygens_on_one_Si": 14, "O_O_bonds": 0}, "structure_from_the_learned_potentials": {"cell_angstrom": [10.5, 10.5, 29.0], "elements": "O O O O O O O O O O Si O O Si O Si O Si Si Si O O Si O Si Si O O O O O O O O O Si Si Si Si O O O O Si Si Si Si O O O O O O Si O Si Si Si O Si Si O O O Si O O O O O O O O O Hf O O Hf O O O O Hf Hf O Hf Hf O O O O O O O Hf Hf Hf O O O Hf O O O O Hf O O O O O Hf Hf O O O O Hf O O O Hf Hf O O Hf Hf O O O Hf O Hf O O Hf Hf O Hf O Hf O O O O O O O O Al O O La Al Al Al La O Al Al O O O O", "tags": "11111101011001100110110011000111111010000000110010101101010001010100000021221212222211112112111112211221111222121222221121212211222221111121221111111111111111111111", "positions_angstrom": [[0.917, 2.895, 17.508], [7.602, 4.872, 15.071], [8.95, 10.108, 10.925], [1.023, 0.15, 10.842], [1.706, 4.954, 11.223], [2.022, 7.458, 12.054], [4.453, 9.65, 7.116], [10.346, 8.804, 12.897], [8.537, 1.467, 6.668], [9.212, 6.177, 11.58], [2.744, 6.005, 11.899], [7.376, 3.233, 5.355], [0.946, 4.693, 7.357], [3.314, 5.116, 14.959], [5.563, 0.107, 10.932], [6.876, 3.673, 9.278], [5.668, 2.308, 6.88], [4.818, 0.016, 12.388], [1.098, 3.54, 10.723], [7.638, 4.477, 6.396], [7.544, 4.651, 10.351], [6.962, 2.114, 9.776], [7.037, 1.801, 6.14], [3.736, 7.984, 9.175], [10.123, 1.168, 14.51], [10.197, 10.226, 9.949], [4.227, 7.091, 6.769], [0.634, 2.072, 6.948], [2.06, 8.692, 7.25], [7.466, 8.741, 12.889], [3.172, 5.58, 13.393], [3.98, 6.029, 10.859], [0.838, 0.69, 13.524], [9.98, 3.848, 10.767], [1.85, 8.426, 14.649], [10.15, 5.696, 7.38], [6.134, 7.943, 12.616], [1.544, 3.213, 7.686], [5.978, 0.838, 9.527], [6.539, 0.26, 5.763], [0.088, 8.867, 9.082], [5.784, 6.479, 8.745], [7.687, 3.846, 7.894], [4.573, 2.698, 8.006], [6.197, 5.775, 14.986], [4.854, 7.054, 9.958], [0.469, 8.68, 7.5], [9.09, 5.178, 6.255], [5.91, 7.652, 11.028], [5.279, 3.87, 8.92], [4.835, 8.938, 12.984], [10.352, 9.984, 6.724], [1.551, 2.488, 11.847], [1.675, 0.886, 12.134], [9.738, 0.863, 8.855], [1.063, 7.895, 13.301], [5.798, 6.813, 7.138], [9.091, 5.209, 10.334], [4.536, 1.378, 8.962], [9.944, 0.983, 7.254], [3.575, 8.362, 7.586], [6.129, 6.594, 13.556], [6.461, 5.6, 6.309], [3.232, 0.435, 12.329], [6.073, 9.755, 6.979], [2.344, 3.878, 15.226], [9.519, 5.755, 8.873], [6.605, 8.215, 6.827], [3.15, 3.108, 7.345], [6.627, 10.364, 8.395], [1.504, 2.949, 9.273], [10.481, 7.232, 6.983], [4.671, 1.381, 21.828], [8.221, 0.125, 17.856], [1.169, 8.102, 23.218], [1.166, 9.356, 21.634], [4.645, 5.366, 18.148], [6.418, 5.517, 22.117], [1.742, 8.212, 17.558], [1.171, 6.63, 21.83], [6.417, 4.143, 23.588], [8.165, 9.358, 21.635], [9.918, 5.519, 22.118], [4.67, 2.85, 23.219], [6.34, 7.962, 19.911], [1.147, 3.948, 19.437], [9.965, 1.337, 18.075], [10.175, 4.993, 15.947], [8.168, 6.633, 21.827], [9.657, 8.176, 16.162], [2.783, 2.786, 19.48], [1.172, 4.105, 21.638], [7.686, 8.18, 17.909], [6.458, 0.03, 19.957], [2.97, 6.627, 18.328], [1.215, 9.218, 19.442], [3.091, 1.197, 18.02], [2.92, 1.703, 23.645], [2.918, 4.144, 23.596], [1.176, 0.333, 18.237], [8.177, 3.918, 19.525], [9.914, 1.704, 23.645], [2.92, 6.954, 23.645], [8.444, 3.048, 17.557], [0.945, 5.792, 18.126], [6.311, 6.692, 18.302], [9.877, 5.25, 20.05], [6.418, 9.394, 23.593], [8.169, 1.386, 21.819], [4.669, 6.633, 21.826], [3.055, 0.033, 19.869], [9.916, 0.268, 22.118], [4.647, 3.852, 19.442], [6.417, 6.952, 23.644], [9.918, 6.954, 23.643], [4.675, 9.357, 21.633], [4.666, 4.105, 21.636], [2.918, 0.268, 22.118], [4.601, 7.912, 17.925], [9.943, 2.742, 19.644], [1.168, 1.381, 21.834], [4.723, 9.209, 19.556], [4.67, 8.102, 23.217], [9.835, 0.012, 19.928], [2.919, 9.395, 23.586], [8.168, 2.852, 23.214], [6.394, 1.448, 17.79], [6.54, 2.748, 19.438], [8.169, 4.11, 21.632], [6.423, 1.701, 23.642], [8.168, 8.102, 23.219], [9.917, 4.146, 23.589], [6.421, 0.265, 22.117], [2.84, 5.253, 19.936], [6.727, 1.767, 15.923], [0.816, 7.195, 16.006], [8.089, 9.299, 19.555], [8.366, 5.587, 18.02], [1.168, 2.854, 23.222], [3.032, 0.499, 16.183], [2.919, 5.516, 22.122], [9.914, 9.395, 23.59], [2.884, 7.994, 19.826], [6.508, 5.244, 19.916], [4.903, 4.804, 15.096], [9.963, 8.029, 19.367], [2.858, 6.284, 16.053], [4.885, 0.011, 17.92], [4.644, 2.565, 17.83], [9.867, 6.418, 18.746], [10.251, 2.815, 14.576], [6.274, 6.744, 16.237], [9.469, 4.933, 13.417], [8.563, 4.522, 16.552], [8.225, 9.135, 16.542], [0.793, 3.57, 15.882], [4.081, 9.218, 15.731], [10.043, 0.734, 16.049], [6.973, 0.63, 14.631], [8.884, 9.629, 12.567], [6.902, 9.619, 15.528], [8.695, 0.607, 13.782], [0.474, 6.506, 14.001], [5.656, 0.811, 13.495]]}, "structure_after_r2SCAN": {"cell_angstrom": [10.5, 10.5, 29.0], "elements": "O O O O O O O O O O Si O O Si O Si O Si Si Si O O Si O Si Si O O O O O O O O O Si Si Si Si O O O O Si Si Si Si O O O O O O Si O Si Si Si O Si Si O O O Si O O O O O O O O O Hf O O Hf O O O O Hf Hf O Hf Hf O O O O O O O Hf Hf Hf O O O Hf O O O O Hf O O O O O Hf Hf O O O O Hf O O O Hf Hf O O Hf Hf O O O Hf O Hf O O Hf Hf O Hf O Hf O O O O O O O O Al O O La Al Al Al La O Al Al O O O O", "tags": "11111101011001100110110011000111111010000000110010101101010001010100000021221212222211112112111112211221111222121222221121212211222221111121221111111111111111111111", "positions_angstrom": [[0.931, 2.836, 17.331], [7.6, 4.766, 14.901], [8.923, 10.095, 10.879], [1.022, 0.151, 10.787], [1.658, 4.952, 11.156], [2.071, 7.446, 11.929], [4.453, 9.65, 7.116], [10.356, 8.742, 12.767], [8.537, 1.467, 6.668], [9.206, 6.19, 11.54], [2.744, 5.97, 11.794], [7.376, 3.233, 5.355], [0.946, 4.693, 7.357], [3.333, 5.028, 14.81], [5.57, 0.064, 10.898], [6.876, 3.673, 9.278], [5.668, 2.308, 6.88], [4.812, -0.015, 12.335], [1.067, 3.522, 10.71], [7.638, 4.477, 6.396], [7.529, 4.659, 10.35], [6.957, 2.117, 9.79], [7.037, 1.801, 6.14], [3.736, 7.984, 9.175], [10.112, 1.077, 14.398], [10.186, 10.22, 9.93], [4.227, 7.091, 6.769], [0.634, 2.072, 6.948], [2.06, 8.692, 7.25], [7.473, 8.657, 12.836], [3.184, 5.528, 13.27], [3.981, 5.951, 10.765], [0.846, 0.61, 13.448], [9.947, 3.832, 10.751], [1.865, 8.372, 14.509], [10.15, 5.696, 7.38], [6.123, 7.9, 12.561], [1.544, 3.213, 7.686], [5.978, 0.838, 9.527], [6.539, 0.26, 5.763], [0.088, 8.867, 9.082], [5.784, 6.479, 8.745], [7.687, 3.846, 7.894], [4.573, 2.698, 8.006], [6.199, 5.669, 14.825], [4.836, 7.035, 9.93], [0.469, 8.68, 7.5], [9.09, 5.178, 6.255], [5.877, 7.654, 10.985], [5.279, 3.87, 8.92], [4.84, 8.911, 12.95], [10.352, 9.984, 6.724], [1.537, 2.476, 11.831], [1.681, 0.868, 12.076], [9.738, 0.863, 8.855], [1.083, 7.85, 13.162], [5.798, 6.813, 7.138], [9.073, 5.208, 10.311], [4.536, 1.378, 8.962], [9.944, 0.983, 7.254], [3.575, 8.362, 7.586], [6.1, 6.505, 13.415], [6.461, 5.6, 6.309], [3.235, 0.411, 12.256], [6.073, 9.755, 6.979], [2.352, 3.794, 15.06], [9.519, 5.755, 8.873], [6.605, 8.215, 6.827], [3.15, 3.108, 7.345], [6.627, 10.364, 8.395], [1.504, 2.949, 9.273], [10.481, 7.232, 6.983], [4.681, 1.338, 21.6], [8.229, 0.044, 17.674], [1.179, 8.059, 22.99], [1.176, 9.313, 21.406], [4.662, 5.297, 17.949], [6.427, 5.475, 21.889], [1.795, 8.185, 17.354], [1.181, 6.588, 21.602], [6.427, 4.1, 23.36], [8.175, 9.315, 21.407], [9.928, 5.476, 21.889], [4.68, 2.808, 22.991], [6.349, 7.92, 19.707], [1.153, 3.904, 19.228], [9.964, 1.272, 17.921], [10.188, 4.919, 15.762], [8.178, 6.591, 21.599], [9.668, 8.066, 15.998], [2.789, 2.75, 19.279], [1.182, 4.062, 21.41], [7.726, 8.091, 17.713], [6.461, -0.003, 19.707], [3.0, 6.573, 18.127], [1.24, 9.158, 19.22], [3.084, 1.164, 17.815], [2.93, 1.66, 23.417], [2.928, 4.101, 23.368], [1.185, 0.289, 18.055], [8.2, 3.87, 19.314], [9.924, 1.661, 23.417], [2.93, 6.912, 23.417], [8.51, 2.979, 17.379], [0.943, 5.782, 17.884], [6.327, 6.631, 18.108], [9.887, 5.224, 19.815], [6.428, 9.352, 23.365], [8.179, 1.343, 21.591], [4.678, 6.59, 21.598], [3.065, -0.014, 19.659], [9.926, 0.225, 21.89], [4.658, 3.792, 19.234], [6.427, 6.909, 23.416], [9.928, 6.911, 23.415], [4.684, 9.314, 21.404], [4.676, 4.063, 21.408], [2.928, 0.226, 21.889], [4.621, 7.844, 17.725], [9.965, 2.702, 19.475], [1.177, 1.338, 21.606], [4.722, 9.151, 19.339], [4.68, 8.059, 22.989], [9.832, -0.029, 19.717], [2.929, 9.352, 23.358], [8.178, 2.809, 22.986], [6.385, 1.35, 17.651], [6.558, 2.707, 19.23], [8.178, 4.067, 21.404], [6.433, 1.658, 23.414], [8.178, 8.06, 22.99], [9.927, 4.103, 23.361], [6.431, 0.223, 21.889], [2.836, 5.211, 19.715], [6.77, 1.724, 15.802], [0.838, 7.102, 15.849], [8.102, 9.232, 19.343], [8.369, 5.518, 17.798], [1.178, 2.811, 22.994], [3.002, 0.489, 15.983], [2.929, 5.473, 21.894], [9.923, 9.352, 23.362], [2.902, 7.942, 19.628], [6.532, 5.199, 19.704], [4.916, 4.688, 14.931], [9.981, 7.984, 19.152], [2.891, 6.202, 15.893], [4.849, -0.06, 17.697], [4.658, 2.498, 17.647], [9.856, 6.383, 18.508], [10.224, 2.717, 14.467], [6.28, 6.656, 16.056], [9.492, 4.863, 13.289], [8.58, 4.433, 16.362], [8.256, 9.072, 16.362], [0.801, 3.494, 15.708], [4.044, 9.17, 15.569], [10.032, 0.606, 15.918], [6.981, 0.578, 14.525], [8.877, 9.546, 12.49], [6.901, 9.568, 15.405], [8.691, 0.522, 13.672], [0.527, 6.445, 13.848], [5.649, 0.794, 13.425]]}, "run_times": ["melt and quench of 2 cells with the learned potential PET-MAD, 64 runs (164 atoms): 3,128 to 5,920 s each on 4 vCPUs (AMD EPYC).", "r²SCAN relaxation, 128 runs (164 atoms): 128 to 1,549 s each on 16 vCPUs (AMD EPYC, Intel Xeon).", "HSE06 single point, 4 runs (164 atoms): 584 to 747 s each on 16 vCPUs (Intel Xeon)."]}